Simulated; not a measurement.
{"formula": "Rb2AgMgCl5", "space_group": "Cmc2_1", "property": "Bader charges", "method": {"name": "r²SCAN+rVV10, with Bader's analysis of the density", "program": "our DFT code", "known_error": "In our tests on over 100 crystals, our DFT code's and VASP's mean charges of an element differed by 0.01 e in the median, and by about 0.3 e at most, in perchlorates, where our DFT code's match a calculation with all the electrons."}, "notes": ["Sites are numbered by element in the order of the structure's list, and are given only where an element's atoms differ by 0.05 e or more.", "A Bader charge is not an oxidation state: in a salt it's usually smaller, and in an alloy it also counts how the atoms share the space.", "Our own script averages the atoms' charges, and gives any maximum of the density on a bond between two like atoms of a non-metal or metalloid to those atoms.", "The remaining notes are on the crystal's structure and ground state.", "r²SCAN+rVV10 puts Cu's and Ag's filled d levels too high, so such a compound's gap is typically 1 to 2 eV too narrow, and can close."], "values": {"mean_charges_e": {"Rb": 0.86, "Ag": 0.54, "Mg": 1.74, "Cl": -0.8}, "charges_of_unlike_sites_e": {"Cl1": -0.71, "Cl2": -0.87, "Cl3": -0.86, "Cl4": -0.86, "Cl5": -0.71}, "mean_basin_volumes_Å3": {"Rb": 26.6, "Ag": 24.4, "Mg": 5.8, "Cl": 31.6}}, "structure": {"cell": {"a": 3.959, "b": 18.563, "c": 13.149}, "sites": [["Rb", "4a", 0, 0.1125, 0], ["Rb", "4a", 0, 0.1372, 0.3826], ["Ag", "4a", 0, 0.4592, 0.2437], ["Mg", "4a", 0, 0.2098, 0.6718], ["Cl", "4a", 0, 0.0769, 0.633], ["Cl", "4a", 0, 0.2822, 0.0461], ["Cl", "4a", 0, 0.3065, 0.3018], ["Cl", "4a", 0, 0.3408, 0.6887], ["Cl", "4a", 0, 0.4934, 0.9157]], "relaxed_in": "r²SCAN+rVV10", "starting_structure": "a calculated one from the Alexandria database"}, "ground_state": {"method": "r²SCAN+rVV10", "program": "our DFT code", "energy_above_hull_meV_per_atom": 47, "magnetic_order": "none"}, "run_times": {"this_property": ["Our DFT code, r²SCAN+rVV10 single point with Bader charges (18 atoms, 80 k-points): 22 s on 16 vCPUs (Intel Xeon)."]}}